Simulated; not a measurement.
{"material": "amorphous SiO₂/largely crystalline HfO₂ with an oxide layer of 50% Sc and 50% Zr", "family": "dipole layers between amorphous silica and largely crystalline hafnia", "design": {"dopant": "Sc", "codopant": "Zr", "share": 50}, "added_cations_1e14_per_cm2": {"Sc": 3.63, "Zr": 3.63}, "method": "Learned potentials made this structure. NEP89 quenched the two films, and PET-MAD relaxed them, and then, with every mass set to 25 u, melted the middle of the stack at 5000 K, held it at 3200 K for 4.5 ps, cooled it to 1400 K in 9 ps and then to 100 K, and relaxed it. r²SCAN at 500 eV (PAW, Γ point, dipole correction) then relaxed it for up to 12 steps, towards 0.12 eV/Å. Atoms tagged 0 stayed where the potentials put them, and those tagged 2 moved as one body. The undoped stacks' and crystalline oxides' values were calculated beforehand in the DFT code, with the same PAW files. A threshold shift is the vacuum step of a blank, which is the same stack with a layer of HfO₂, less this stack's.", "check_against_measurements": "This method missed its check: for six elements, differences between mean shifts were 0.32 V off, where 0.25 was allowed and predicting no change gives 0.44. That supports a large change's direction, and not its size. The other quantities are unchecked. Measured with Sc alone, in other stacks: −0.05 V for a whole film of its oxide, with fixed charge taken out (Adachi et al., ECS Transactions 11(4), 157, 2007). No measured shift was compared for Zr.", "limits": "There is no silicon channel, gate metal or fixed charge, and the layer was put at the interface by hand. The potentials have no explicit long-range electrostatics. PET-MAD's energies favour large dipoles more than r²SCAN's do, so it probably exaggerates differences between layers. The slab's free faces can set its gap. The melt's height is fixed by an assumed volume for each oxide, which the added thickness mostly repeats.", "note": "This is one small glass. Its step scatters from glass to glass by 0.6 to 1.2 V, depending on the layer, so only the mean of many is a prediction. A state's shares are as the DFT code divides it among the atoms, and another division would give other shares.", "zero_of_the_shifts": "The blank only adds HfO₂ to HfO₂, which should shift nothing, yet its vacuum step lies 0.26 ± 0.05 V from that of the stack with no layer, for an unknown cause. So the zero of these shifts is unsure by about that much, and those from the blank were mostly more negative than the measured ones. This layer's mean shift is negative from the blank and positive from the stack with no layer, so the calculation doesn't show which way it moves a threshold.", "threshold_shift_of_all_cells_V": {"mean": -0.01, "standard_error": 0.059, "cells": 127, "mean_from_the_stack_with_no_layer": 0.251}, "r2SCAN": {"vacuum_step_hafnia_less_silica_eV": -1.348, "slab_gap_eV": 4.285, "highest_filled_state_shares": {"Si": 0.0, "O": 0.95, "Hf": 0.05, "Sc": 0.0, "Zr": 0.0}, "lowest_empty_state_shares": {"Si": 0.0, "O": 0.37, "Hf": 0.59, "Sc": 0.02, "Zr": 0.02}, "threshold_shift_V": -0.125, "largest_force_left_eV_per_angstrom": 0.077, "dopants": {"Sc": {"effective_coordination_number": 4.42, "oxygen_bond_angstrom": 2.049, "share_of_its_oxygens_on_Si": 0.38, "share_of_its_oxygens_on_Hf": 0.38}, "Zr": {"effective_coordination_number": 5.02, "oxygen_bond_angstrom": 2.059, "share_of_its_oxygens_on_Si": 0.11, "share_of_its_oxygens_on_Hf": 0.61}}, "Si_O_Si_bridges": 43, "oxygens_on_one_Si": 10, "O_O_bonds": 0}, "structure_from_the_learned_potentials": {"cell_angstrom": [10.5, 10.5, 29.0], "elements": "Si Si O O O O O Si O O Si O O O Si O O O Si O O Si Si O O O O Si O O O O Si O Si O Si O Si O O O O O Si O Si Si Si O O Si Si O O O O O O Si O O O O O Si O Si Si O Si O O O O Hf O Hf Hf Hf O O O O O O Hf Hf Hf O O O Hf Hf Hf O O O O O Hf O O O O Hf Hf O O Hf O Hf O O O Hf Hf O O O Hf Hf O O Hf O Hf Hf O Hf O Hf O O O O O O O O O O O O Sc O O O O O O Zr O Zr O Zr Sc Sc O O O O O Sc O Zr", "tags": "0001110101000000110010010001101100011110110111111000000001011011000101102221221221121121121221121121222211112222121212121211112221221111111122221111111111111111111111", "positions_angstrom": [[7.484, 8.54, 6.31], [7.099, 0.85, 6.299], [1.597, 6.34, 5.968], [4.852, 8.897, 12.291], [4.808, 4.777, 12.11], [9.356, 2.638, 11.452], [4.735, 9.194, 8.977], [1.005, 9.355, 12.914], [6.748, 2.186, 5.432], [7.972, 9.4, 11.712], [2.865, 2.581, 6.435], [6.34, 3.605, 7.543], [8.898, 7.745, 6.357], [1.711, 3.65, 5.998], [1.023, 4.974, 6.61], [5.766, 0.5, 7.198], [2.32, 5.321, 12.819], [9.491, 7.226, 15.451], [5.43, 6.338, 6.074], [4.28, 2.982, 5.795], [6.329, 1.003, 12.393], [6.027, 9.98, 8.449], [9.657, 0.68, 8.129], [7.464, 4.376, 13.283], [5.428, 6.012, 7.689], [2.886, 7.628, 7.925], [1.308, 4.886, 8.212], [3.617, 4.486, 13.216], [0.905, 6.322, 10.89], [9.919, 5.189, 6.418], [6.487, 0.373, 9.731], [10.311, 5.748, 13.335], [6.574, 5.019, 8.326], [10.076, 2.051, 8.923], [5.82, 3.424, 6.002], [1.328, 3.257, 10.207], [5.653, 1.114, 10.898], [2.468, 10.06, 12.678], [1.088, 6.306, 12.492], [6.456, 7.503, 5.644], [5.501, 2.686, 10.611], [9.64, 4.736, 9.87], [7.07, 8.876, 7.858], [1.398, 7.77, 13.099], [5.003, 4.214, 10.584], [6.266, 4.971, 9.903], [10.191, 5.881, 14.958], [3.582, 9.605, 11.594], [9.239, 9.142, 10.73], [3.097, 2.569, 8.035], [2.08, 8.963, 5.839], [1.762, 10.338, 6.669], [2.645, 7.499, 6.32], [8.332, 1.097, 7.319], [2.472, 10.2, 8.113], [7.482, 9.965, 5.499], [10.321, 6.966, 8.368], [2.781, 8.792, 10.419], [4.007, 6.961, 5.631], [10.117, 6.323, 9.891], [0.358, 10.008, 14.215], [2.395, 1.121, 5.914], [9.372, 10.02, 9.308], [3.623, 4.424, 9.762], [0.201, 0.15, 6.999], [9.241, 6.435, 7.247], [7.943, 5.784, 7.939], [10.163, 3.16, 10.158], [3.154, 8.936, 8.847], [0.092, 9.492, 11.582], [2.324, 3.762, 9.025], [5.884, 4.93, 5.346], [5.679, 4.226, 21.637], [5.681, 7.727, 21.631], [8.206, 0.733, 21.832], [2.564, 7.684, 19.31], [8.203, 7.731, 21.828], [4.422, 0.727, 23.215], [8.142, 0.743, 19.161], [9.672, 4.229, 23.227], [2.952, 7.724, 21.822], [4.264, 8.667, 18.788], [0.566, 2.365, 15.742], [0.432, 0.74, 21.633], [1.98, 2.471, 19.896], [5.788, 10.272, 15.032], [4.424, 4.225, 23.22], [9.778, 3.378, 16.899], [5.214, 1.801, 18.866], [5.712, 2.479, 23.594], [0.814, 7.663, 18.405], [0.428, 4.227, 21.644], [9.672, 7.73, 23.215], [7.83, 8.024, 16.143], [9.703, 4.177, 19.882], [3.273, 2.473, 23.649], [1.869, 9.518, 20.025], [9.275, 4.666, 15.538], [0.464, 9.482, 23.578], [8.716, 1.631, 17.247], [1.84, 9.478, 22.11], [0.43, 7.726, 21.633], [2.956, 0.73, 21.824], [3.273, 9.475, 23.636], [9.309, 6.048, 20.152], [0.851, 0.719, 19.488], [6.41, 4.62, 18.172], [3.298, 8.147, 16.01], [8.522, 5.985, 23.648], [9.676, 0.731, 23.218], [5.683, 0.737, 21.635], [1.836, 2.477, 22.123], [6.406, 0.35, 17.903], [5.712, 9.478, 23.582], [5.982, 2.464, 14.67], [7.088, 5.979, 22.12], [2.359, 1.773, 16.533], [8.204, 4.23, 21.84], [0.993, 0.616, 17.501], [3.274, 5.98, 23.646], [6.198, 8.061, 19.045], [7.091, 9.482, 22.119], [9.694, 2.071, 19.674], [2.051, 5.872, 20.087], [9.738, 7.861, 19.5], [6.519, 5.518, 16.415], [4.421, 7.724, 23.21], [1.836, 5.974, 22.122], [8.525, 9.48, 23.646], [2.661, 4.236, 18.956], [0.463, 5.982, 23.594], [7.088, 2.481, 22.125], [5.965, 8.256, 17.004], [6.35, 6.135, 19.508], [6.055, 2.746, 17.318], [6.955, 2.202, 19.94], [3.729, 0.814, 17.894], [8.216, 7.802, 18.168], [8.336, 4.167, 18.335], [4.619, 3.74, 19.147], [8.524, 2.48, 23.654], [5.712, 5.978, 23.587], [0.464, 2.477, 23.597], [2.953, 4.226, 21.837], [9.998, 0.511, 15.592], [2.85, 3.628, 17.042], [8.572, 1.654, 14.605], [3.426, 2.943, 13.509], [3.314, 6.114, 17.985], [4.136, 0.561, 11.063], [7.155, 9.526, 20.023], [3.022, 6.209, 16.044], [4.262, 5.309, 14.543], [6.402, 5.46, 14.408], [9.152, 7.501, 10.495], [4.449, 9.64, 16.65], [7.981, 2.522, 12.906], [4.603, 1.362, 13.863], [6.868, 7.443, 14.284], [1.193, 5.782, 15.596], [8.324, 9.873, 15.93], [3.397, 0.613, 15.344], [9.701, 9.949, 19.453], [6.602, 9.228, 13.073], [0.496, 4.176, 18.337], [6.997, 1.284, 15.947]]}, "structure_after_r2SCAN": {"cell_angstrom": [10.5, 10.5, 29.0], "elements": "Si Si O O O O O Si O O Si O O O Si O O O Si O O Si Si O O O O Si O O O O Si O Si O Si O Si O O O O O Si O Si Si Si O O Si Si O O O O O O Si O O O O O Si O Si Si O Si O O O O Hf O Hf Hf Hf O O O O O O Hf Hf Hf O O O Hf Hf Hf O O O O O Hf O O O O Hf Hf O O Hf O Hf O O O Hf Hf O O O Hf Hf O O Hf O Hf Hf O Hf O Hf O O O O O O O O O O O O Sc O O O O O O Zr O Zr O Zr Sc Sc O O O O O Sc O Zr", "tags": "0001110101000000110010010001101100011110110111111000000001011011000101102221221221121121121221121121222211112222121212121211112221221111111122221111111111111111111111", "positions_angstrom": [[7.484, 8.54, 6.31], [7.099, 0.85, 6.299], [1.597, 6.34, 5.968], [4.909, 8.97, 12.224], [4.829, 4.518, 12.112], [9.368, 2.666, 11.402], [4.735, 9.194, 8.977], [1.124, 9.299, 12.839], [6.748, 2.186, 5.432], [8.074, 9.485, 11.645], [2.865, 2.581, 6.435], [6.34, 3.605, 7.543], [8.898, 7.745, 6.357], [1.711, 3.65, 5.998], [1.023, 4.974, 6.61], [5.766, 0.5, 7.198], [2.371, 5.217, 12.628], [9.549, 7.302, 15.153], [5.43, 6.338, 6.074], [4.28, 2.982, 5.795], [6.403, 1.104, 12.234], [6.027, 9.98, 8.449], [9.657, 0.68, 8.129], [7.596, 4.649, 13.046], [5.428, 6.012, 7.689], [2.886, 7.628, 7.925], [1.308, 4.886, 8.212], [3.633, 4.487, 13.251], [1.026, 6.387, 10.738], [9.919, 5.189, 6.418], [6.552, 0.353, 9.692], [10.385, 5.827, 13.083], [6.574, 5.019, 8.326], [10.076, 2.051, 8.923], [5.82, 3.424, 6.002], [1.35, 3.245, 10.196], [5.692, 1.153, 10.778], [2.512, 10.123, 12.604], [1.228, 6.314, 12.327], [6.456, 7.503, 5.644], [5.504, 2.68, 10.359], [9.68, 4.751, 9.859], [7.07, 8.876, 7.858], [1.655, 7.732, 12.998], [4.993, 4.191, 10.517], [6.25, 5.009, 9.903], [10.254, 5.953, 14.7], [3.631, 9.655, 11.546], [9.314, 9.126, 10.692], [3.097, 2.569, 8.035], [2.08, 8.963, 5.839], [1.762, 10.338, 6.669], [2.645, 7.499, 6.32], [8.332, 1.097, 7.319], [2.472, 10.2, 8.113], [7.482, 9.965, 5.499], [10.321, 6.966, 8.368], [2.806, 8.81, 10.415], [4.007, 6.961, 5.631], [10.148, 6.331, 9.876], [0.47, 9.891, 14.156], [2.395, 1.121, 5.914], [9.428, 9.999, 9.278], [3.611, 4.467, 9.736], [0.201, 0.15, 6.999], [9.241, 6.435, 7.247], [7.943, 5.784, 7.939], [10.189, 3.173, 10.13], [3.154, 8.936, 8.847], [0.191, 9.394, 11.525], [2.324, 3.768, 9.011], [5.884, 4.93, 5.346], [5.916, 4.453, 21.224], [5.919, 7.953, 21.217], [8.444, 0.96, 21.418], [2.765, 7.904, 18.878], [8.441, 7.958, 21.415], [4.66, 0.953, 22.801], [8.358, 0.96, 18.837], [9.91, 4.455, 22.813], [3.19, 7.95, 21.408], [4.491, 8.91, 18.553], [0.706, 2.538, 15.321], [0.669, 0.966, 21.22], [2.221, 2.678, 19.526], [5.965, 10.48, 14.765], [4.661, 4.451, 22.807], [10.009, 3.498, 16.617], [5.378, 2.003, 18.552], [5.95, 2.705, 23.181], [1.006, 7.86, 17.976], [0.665, 4.453, 21.23], [9.91, 7.956, 22.802], [7.956, 8.168, 15.891], [9.886, 4.421, 19.518], [3.51, 2.699, 23.236], [2.065, 9.729, 19.605], [9.377, 4.717, 15.268], [0.701, 9.708, 23.164], [8.906, 1.774, 16.945], [2.078, 9.704, 21.697], [0.668, 7.952, 21.22], [3.194, 0.956, 21.411], [3.511, 9.701, 23.222], [9.538, 6.29, 19.798], [1.097, 0.955, 19.062], [6.613, 4.788, 17.859], [3.308, 8.463, 15.952], [8.76, 6.211, 23.235], [9.913, 0.957, 22.805], [5.92, 0.963, 21.222], [2.074, 2.703, 21.71], [6.539, 0.548, 17.601], [5.949, 9.704, 23.169], [6.195, 2.647, 14.332], [7.326, 6.206, 21.706], [2.554, 2.057, 15.99], [8.441, 4.456, 21.427], [1.194, 0.9, 17.082], [3.511, 6.206, 23.233], [6.404, 8.222, 18.775], [7.328, 9.708, 21.705], [9.934, 2.296, 19.267], [2.268, 6.117, 19.684], [9.976, 8.095, 19.125], [6.742, 5.728, 16.132], [4.658, 7.95, 22.796], [2.073, 6.2, 21.709], [8.762, 9.707, 23.233], [2.849, 4.443, 18.578], [0.7, 6.208, 23.181], [7.326, 2.707, 21.712], [6.101, 8.422, 16.74], [6.613, 6.294, 19.222], [6.251, 2.939, 16.982], [7.176, 2.462, 19.555], [3.875, 1.093, 17.555], [8.401, 7.981, 17.876], [8.543, 4.358, 17.987], [4.81, 3.942, 18.782], [8.762, 2.706, 23.24], [5.949, 6.205, 23.173], [0.702, 2.703, 23.184], [3.19, 4.452, 21.424], [10.162, 0.627, 15.365], [3.008, 3.829, 16.694], [8.724, 1.766, 14.352], [3.395, 3.02, 13.852], [3.538, 6.305, 17.607], [4.172, 0.624, 11.017], [7.392, 9.733, 19.642], [3.037, 6.545, 15.741], [4.304, 5.535, 14.366], [6.472, 5.658, 14.152], [9.174, 7.486, 10.497], [4.616, 9.882, 16.467], [7.965, 2.715, 12.798], [4.783, 1.458, 13.665], [6.933, 7.622, 14.061], [1.254, 5.881, 15.343], [8.451, 10.017, 15.672], [3.599, 0.653, 15.065], [9.929, 10.175, 19.047], [6.683, 9.371, 12.968], [0.707, 4.404, 18.006], [7.182, 1.456, 15.681]]}, "run_times": ["melt and quench of 2 cells with the learned potential PET-MAD, 64 runs (166 atoms): 2,042 to 5,586 s each on 4 vCPUs (AMD EPYC, Intel Xeon).", "r²SCAN relaxation, 128 runs (166 atoms): 121 to 901 s each on 16 vCPUs (AMD EPYC, Intel Xeon).", "HSE06 single point, 4 runs (166 atoms): 577 to 1,641 s each on 16 vCPUs (AMD EPYC, Intel Xeon)."]}